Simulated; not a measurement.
{"formula": "BaO3", "space_group": "Aea2", "property": "electric field gradients and quadrupole couplings", "method": {"name": "r²SCAN", "program": "dft", "known_error": "In our tests on 74 crystals, 83 quadrupole couplings of various elements lay typically 10% from the measured ones, and within 25% four times in five, though small ones can be far off."}, "notes": ["The gradients are for atoms at rest. Vzz is the tensor's principal value of largest size. A coupling is the size of eQVzz/h, for the isotope's tabulated quadrupole moment Q (Stone, IAEA, INDC(NDS)-0833, 2021). A site's number counts its element's sites in the structure's order.", "The remaining notes are on the crystal's structure and ground state.", "The gap in r²SCAN is typically 20 to 30% too narrow, by our tests."], "structure": {"cell": {"a": 5.863, "b": 7.225, "c": 6.33}, "sites": [["Ba", "4a", 0, 0, 0], ["O", "4a", 0, 0, 0.4721], ["O", "8b", 0.093, 0.1436, 0.6061]], "relaxed_in": "r²SCAN", "starting_structure": "a calculated one from the Open Quantum Materials Database"}, "values": {"sites": {"Ba": {"Vzz_1e21_V_per_m2": -11.8, "asymmetry": 0.28, "isotope": "137Ba", "quadrupole_coupling_size_MHz": 67.1, "highest_NQR_line_MHz": 34.0}, "O1": {"Vzz_1e21_V_per_m2": -30.9, "asymmetry": 0.52, "Vzz_axis": "at 90° to its shortest bond (to O)", "isotope": "17O", "quadrupole_coupling_size_MHz": 19.1, "highest_NQR_line_MHz": 5.48}, "O2": {"Vzz_1e21_V_per_m2": 32.0, "asymmetry": 0.08, "Vzz_axis": "towards a neighbouring O", "isotope": "17O", "quadrupole_coupling_size_MHz": 19.8, "highest_NQR_line_MHz": 5.94}}}, "ground_state": {"method": "r²SCAN", "program": "dft", "energy_above_hull_meV_per_atom": 103, "magnetic_order": "none"}, "notes_on_the_results": {"notes": ["By Löwdin's projections, O1's p orbital along the axis of Vzz holds 1.91 electrons, and the two across it 1.19 each on average; O2's p orbital along the axis of Vzz holds 0.99 electrons, and the two across it 1.82 each on average. These counts move charge from anions to cations, so they compare only between sites with like neighbours, and to about 0.03 electron. In our tests such counts followed large changes of a gradient, but not always those of about 10%."]}, "run_times": {"this_property": ["r²SCAN single point with electric field gradients (8 atoms, 288 k-points): 7 s on 4 vCPUs (AMD EPYC).", "r²SCAN single point (8 atoms, 288 k-points): 9 s on 4 vCPUs (AMD EPYC).", "Together these used 64 vCPU-seconds."]}}